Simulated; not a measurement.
{"formula": "SrAg2MnCl6", "space_group": "R-3", "property": "magnetic ground state among collinear orders", "method": {"name": "r²SCAN+U+rVV10 (U = 1.7 eV on Mn)", "program": "dft", "known_error": "On oxides and halides with a U in our tests, it told rightly whether a magnet has a net moment or is an antiferromagnet in 158 of 184, missed measured ordered moments by 0.3 μB on average, and gave an order to 10 of 11 that really have none. Its competing phases and elements may have used any of our builds. Put on one zero, their energies agreed within 0.13 meV per atom in nine of ten, but about one magnetic run in fifty ended in another state."}, "notes": ["The moments are spins alone, and a site's is that within a sphere whose radius is about 0.4 of its atom's shortest bond.", "In our tests on five chlorides and bromides, the gap in r²SCAN with a U was up to 1.5 eV too narrow."], "caution": "Some of these results are doubtful; see the notes after them.", "values": {"magnetic_order": "ferromagnetic", "kind_of_order_is_decided_in_this_method": false, "net_moment_μB_per_formula_unit": 5.0, "magnetisation_T": 0.23, "site_moments_μB": {"Mn": 4.51}, "list_of_orders": [{"order": "spins opposed in 2/3 of the Mn–Mn pairs at 6.71 Å and 1/3 at 7.61 Å", "energy_meV_per_magnetic_atom": -0.4}, {"order": "spins opposed in none of the Mn–Mn pairs at 6.71 Å and all at 7.61 Å", "energy_meV_per_magnetic_atom": -0.4}, {"order": "spins opposed in 2/3 of the Mn–Mn pairs at 6.71 Å and 2/3 at 7.61 Å", "energy_meV_per_magnetic_atom": -0.1}, {"order": "parallel spins", "energy_meV_per_magnetic_atom": 0}]}, "structure": {"cell": {"a": 6.714, "c": 19.647}, "sites": [["Ag", "6c", 0, 0, 0.1864], ["Sr", "3a", 0, 0, 0], ["Mn", "3b", 0, 0, 0.5], ["Cl", "18f", 0.0157, 0.3666, 0.2414]], "relaxed_in": "r²SCAN+U+rVV10 (U = 1.7 eV on Mn)", "starting_structure": "a calculated one from the Alexandria database"}, "ground_state": {"method": "r²SCAN+U+rVV10", "program": "dft", "energy_above_hull_meV_per_atom": 50}, "notes_on_the_results": {"notes": ["By their coarse meshes of k-points, the list's energies can be several meV off.", "The lowest orders that were compared lie within 1 meV per magnetic atom of each other, so in this method the crystal would order only below about 10 K, if at all, unless other pairs of spins couple more strongly.", "The magnetic order is undecided, since the lowest states are too close to rank with confidence. One of them has opposed spins and no net moment, and the values are for another.", "No state is clearly lower than this one, of those found from four collinear starts. The list's distances and energies, per Mn, are from rougher runs with fewer k-points, on the structure relaxed from parallel spins. With the full k-points, and relaxed only where that promised a gain, the best other state lies 0.2 meV per Mn lower. That is so slight that parallel spins are shown by convention. The gap depends on the order: in r²SCAN+U+rVV10 and on the same k-points, another state, with opposed spins and no net moment, has a gap that is 0.09 eV wider."]}}